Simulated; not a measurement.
{"formula": "Y2Pd3Ag2", "space_group": "C2/m", "property": "relaxed structure and formation energy", "method": {"name": "r²SCAN", "program": "dft", "known_error": "On alloys and other crystals with few anions or none in our tests, it missed measured formation enthalpies by 0.05 eV per atom and volumes by 1.5% on average. Its competing phases and elements may have used any of our builds. Put on one zero, their energies agreed within 0.13 meV per atom in nine of ten, but about one magnetic run in fifty ended in another state."}, "notes": ["A learned potential took the relaxation's first steps, and DFT finished it. No distortion of lower symmetry was looked for, except any that an order of spins or orbitals brings, so the crystal may be unstable against one.", "The hull is built from a list of measured and predicted phases of these elements, in the same method. Most of those were relaxed by a learned potential and then loosely by DFT, which in a few left the potential's cell as it was.", "In our tests the cohesive energies of 22 transition metals missed by 0.4 eV per atom on average, and a compound carries its elements' errors in proportion.", "The states at the Fermi level are averaged over about 0.1 eV.", "A label such as Pd1 counts that element's sites, in the structure's order.", "The formation energy is relative to hcp Y (ferromagnetic in r²SCAN, unlike the real metal; the moments lower that metal by about 40 meV per Y atom), fcc Pd (ferromagnetic in r²SCAN, unlike the real metal; the moments lower that metal by about 10 meV per Pd atom) and fcc Ag.", "Our list of phases has no other structure of this formula, so none was compared."], "values": {"formation_energy_eV_per_atom": -0.624, "energy_above_hull_meV_per_atom": 59, "cohesive_energy_eV_per_atom": 4.38, "band_gap_eV": 0.0, "states_at_fermi_level_per_eV_per_atom": 0.47, "unenhanced_sommerfeld_coefficient_mJ_per_K2_per_mol_of_atoms": 1.12, "density_g_per_cm3": 8.6, "volume_Å3_per_atom": 19.66, "magnetic_order": "none", "dimensions_of_bonding": 3, "is_polar": false, "nearest_neighbours_Å": {"Pd–Ag": 2.76, "Pd–Pd": 2.78, "Y–Pd": 2.84}, "neighbours": {"Y": "7 Pd at 2.84 to 3.43 Å and 5 Ag (1 at 3.21, 2 at 3.24 and 2 at 3.27 Å)", "Pd1": "4 Pd at 2.78 Å, 2 Ag at 2.91 Å and 6 Y (4 at 3.08 and 2 at 3.43 Å)", "Pd2": "3 Ag (1 at 2.76 and 2 at 2.78 Å), 2 Pd at 2.78 Å and 4 Y (1 at 2.84, 1 at 2.85 and 2 at 2.90 Å)", "Ag": "4 Pd (1 at 2.76, 2 at 2.78 and 1 at 2.91 Å), 3 Ag (1 at 2.81 and 2 at 3.16 Å) and 5 Y (1 at 3.21, 2 at 3.24 and 2 at 3.27 Å) [distorted cuboctahedron]"}, "shortest_distances_of_other_pairs_Å": {"Y–Y": 3.86}, "lowest_mixture_of_other_formulas": [{"formula": "YPdAg", "space_group": "Cmcm", "share_of_atoms": 0.468, "formation_energy_eV_per_atom": -0.641, "structure_is_from": "Alexandria"}, {"formula": "Y2Pd5Ag", "space_group": "Pbam", "share_of_atoms": 0.436, "formation_energy_eV_per_atom": -0.826, "structure_is_by_analogy": true}, {"formula": "Y14Ag51", "space_group": "P-6", "share_of_atoms": 0.096, "formation_energy_eV_per_atom": -0.239, "structure_is_from": "the Materials Project"}], "energy_above_that_mixture_meV_per_atom": 59}, "structure": {"cell": {"a": 9.6, "b": 4.272, "c": 7.046, "beta": 107.73}, "sites": [["Y", "4i", 0.3718, 0, 0.2147], ["Pd", "2a", 0, 0, 0], ["Pd", "4i", 0.3352, 0, 0.7981], ["Ag", "4i", 0.123, 0, 0.4321]], "relaxed_in": "r²SCAN", "before_relaxation": {"source": "a calculated one from the Alexandria database", "space_group": "C2/m", "cell": {"a": 9.638, "b": 4.325, "c": 7.13, "beta": 108.07}, "sites": [["Y", "4i", 0.3718, 0, 0.215], ["Pd", "2a", 0, 0, 0], ["Pd", "4i", 0.3345, 0, 0.8005], ["Ag", "4i", 0.1234, 0, 0.4315]]}}, "notes_on_the_results": {"notes": ["No lower state came from starting with parallel spins."]}, "run_times": {"relaxation_and_ground_state": ["The learned potential PET-MAD, first guess at the structure, which DFT may not use (7 atoms): 18 s on 4 vCPUs (AMD EPYC).", "r²SCAN single point, 4 runs (7 atoms): from 10 s (240 k-points, light settings) to 36 s (240 k-points, spin-polarised, light settings) on 4 vCPUs, summing to 86 s.", "r²SCAN single point (7 atoms, 756 k-points): 20 s on 16 vCPUs (Intel Xeon).", "r²SCAN relaxation (7 atoms, 288 k-points, 5 steps): 15 s on 16 vCPUs (AMD EPYC).", "r²SCAN single point with band energies (7 atoms, 384 k-points, bands at 432 k-points): 22 s on 16 vCPUs (Intel Xeon).", "Together these used 22 vCPU-minutes."]}}